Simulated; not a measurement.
{"formula": "Tl2PuTa3O12", "space_group": "R-3m", "property": "relaxed structure and formation energy", "method": {"name": "r²SCAN", "program": "dft", "known_error": "On compounds of Pa to Cm in our tests, with or without rVV10, it missed over 50 measured formation enthalpies by 0.07 to 0.08 eV per atom and 147 volumes by 2.2% on average."}, "notes": ["A learned potential took the relaxation's first steps, and DFT finished it. No distortion of lower symmetry was looked for, except any that an order of spins or orbitals brings, so the crystal may be unstable against one.", "The values with spin–orbit coupling rest on a further run, with no atom moved and the spins started along c. All the others leave it out. With Pa to Cm we haven't tested the coupling's effect on the formation energy against measurement, and it can differ much between functionals and between programs.", "The hull is built from a list of measured and predicted phases of these elements, in the same method. Most of those were relaxed by a learned potential and then loosely by DFT, which in a few left the potential's cell as it was.", "In our tests the cohesive energies of 22 transition metals missed by 0.4 eV per atom on average, and a compound carries its elements' errors in proportion.", "In our tests the cohesive energies of Th to Cm missed by up to 1 eV per atom.", "Without spin–orbit coupling, which lowers free atoms of Tl, Pb, Bi and Po, the cohesive energy is too high.", "The density takes Pu's mass number as 244.", "A label such as O1 counts that element's sites, in the structure's order.", "Our list of phases has no other structure of this formula, so none was compared.", "A partly filled 5f shell has several states in r²SCAN, and a calculation can end in one that is up to 0.1 eV per atom above the lowest, with another gap and another ranking of the magnetic orders.", "The moments on plutonium are the spins alone, without the orbital moment, which opposes the spin and is usually as large or larger. The real moments on plutonium, and their order, may be quite different, or they may vanish.", "Plutonium has no stable isotope, so this crystal is radioactive.", "Its gap is called direct or indirect in the zone of the magnetic cell, which is twice as large as the crystal's primitive cell and folds its bands. r²SCAN puts the filled 5f levels of plutonium too high and the empty ones too low, so the real gap may be much wider than r²SCAN's, as it was by 1.5 to 2 eV in our tests of three dioxides.", "With spin–orbit coupling a gap in r²SCAN is usually too narrow, so it needn't be nearer the real one than the gap without.", "r²SCAN can choose the wrong magnetic order, or give one to a crystal that really has none."], "caution": "Some of these results are doubtful; see the notes after them.", "structure": {"cell": {"a": 7.373, "c": 18.663}, "sites": [["Tl", "6c", 0, 0, 0.4032], ["Pu", "3a", 0, 0, 0], ["Ta", "9d", 0.5, 0, 0.5], ["O", "18h", 0.1266, 0.8734, 0.1857], ["O", "18h", 0.1269, 0.8731, 0.9378]], "relaxed_in": "r²SCAN", "before_relaxation": {"source": "a calculated one from the Alexandria database", "space_group": "R-3m", "cell": {"a": 7.453, "c": 18.871}, "sites": [["Tl", "6c", 0, 0, 0.4025], ["Pu", "3a", 0, 0, 0], ["Ta", "9d", 0.5, 0, 0.5], ["O", "18h", 0.1261, 0.8739, 0.1855], ["O", "18h", 0.1263, 0.8737, 0.9376]]}}, "values": {"formation_energy_eV_per_atom": -2.53, "energy_above_hull_meV_per_atom": 100, "cohesive_energy_eV_per_atom": 6.16, "band_gap_eV": 1.41, "gap_is_direct": false, "least_direct_gap_eV": 1.42, "density_g_per_cm3": 7.87, "volume_Å3_per_atom": 16.27, "magnetic_order": "antiferromagnetic", "kind_of_order_is_decided_in_this_method": true, "net_moment_μB_per_formula_unit": 0.0, "formation_energy_with_spin_orbit_eV_per_atom": -2.543, "band_gap_with_spin_orbit_eV": 1.25, "dimensions_of_bonding": 3, "is_polar": false, "nearest_neighbours_Å": {"Ta–O": 1.96, "Pu–O": 1.99, "Tl–O": 3.01}, "neighbours": {"Tl": "9 O (3 at 3.01, 3 at 3.41 and 3 at 3.61 Å) and 1 Tl at 3.61 Å [6 more O at 3.72 Å]", "Pu": "6 O at 1.99 Å [PuO₆ octahedron]", "Ta": "6 O (4 at 1.96 and 2 at 2.02 Å) [TaO₆ octahedron]", "O1": "2 Ta at 1.96 Å (141° apart) and 2 Tl at 3.01 and 3.41 Å", "O2": "1 Pu at 1.99 Å, 1 Ta at 2.02 Å and 1 Tl at 3.61 Å"}, "shortest_distances_of_other_pairs_Å": {"Ta–Ta": 3.69, "Pu–Ta": 3.77}, "lowest_mixture_of_other_formulas": [{"formula": "TlTaO4", "space_group": "P2/c", "share_of_atoms": 0.333, "formation_energy_eV_per_atom": -2.156, "structure_is_by_analogy": true}, {"formula": "Tl3Ta3O10", "space_group": "I4_1/amd", "share_of_atoms": 0.296, "formation_energy_eV_per_atom": -2.372, "structure_is_by_analogy": true}, {"formula": "PuTa3O10", "space_group": "Fddd", "share_of_atoms": 0.259, "formation_energy_eV_per_atom": -3.127, "structure_is_by_analogy": true}, {"formula": "PuO2", "space_group": "Fm-3m", "share_of_atoms": 0.111, "formation_energy_eV_per_atom": -3.581, "structure_is_from": "the Materials Project"}], "energy_above_that_mixture_meV_per_atom": 100}, "notes_on_the_results": {"notes": ["Through its 9 O, Tl shares a face with 1 Tl, edges with 6 Ta, and corners with 3 Pu and 3 Ta. Through its 6 O, Pu shares corners with 6 Tl and 6 Ta. Through its 6 O, Ta shares edges with 4 Tl, and corners with 2 Tl, 2 Pu and 4 Ta (Ta–O–Ta 141°).", "The formation energy is relative to hcp Tl, distorted δ-Pu (not its usual form, antiferromagnetic in r²SCAN, unlike the real metal), bcc Ta and O₂ molecules.", "Its band edges weren't searched for again with spin–orbit coupling, so its gap with that may be too wide."]}, "run_times": {"relaxation_and_ground_state": ["The learned potential PET-OMat, first guess at the structure, which DFT may not use (18 atoms): 10 s on 4 vCPUs (AMD EPYC).", "r²SCAN single point, 5 runs: from 10 s (18 atoms, 3×3×3 k-mesh, light settings) to 40 s (36 atoms, 16 k-points, spin-polarised, light settings) on 4 vCPUs (Intel Xeon), summing to 2.3 min.", "r²SCAN single point, 6 runs (spin-polarised): from 14 s (18 atoms, 3×3×3 k-mesh) to 73 s (36 atoms, 16 k-points, light settings) on 16 vCPUs, summing to 4.2 min.", "r²SCAN relaxation, 4 runs (spin-polarised): from 25 s (18 atoms, 128 k-points, 2 steps) to 46 s (18 atoms, 3×3×3 k-mesh, 6 steps) on 16 vCPUs, summing to 2.4 min.", "r²SCAN single point with band energies, 4 runs (36 atoms, spin-polarised): from 28 s (16 k-points, bands at 8 k-points) to 86 s (64 k-points, bands at 27 k-points) on 16 vCPUs (Intel Xeon), summing to 3.3 min.", "r²SCAN+SOC single point with band energies (36 atoms, 16 k-points, bands at 8 k-points): 4.6 min on 16 vCPUs (Intel Xeon).", "Together these used 4.0 vCPU-hours."]}}